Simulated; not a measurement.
{"formula": "Sr2TeF2", "space_group": "I4/mmm", "property": "electronic permittivity and Born charges", "method": {"name": "HSE06 perturbation theory, with the ions held, on the structure from r²SCAN", "program": "dft", "known_error": "In our tests of HSE06 on 19 crystals without moments, the electronic permittivity was typically 2% from the measured one, and at worst 35% too low."}, "notes": ["The indices and the reflectance, at normal incidence, hold well below the gap and above the vibrations, and the polarisability is by Clausius and Mossotti's relation. A single permittivity is a mean over directions, and the single index and the reflectance follow from the mean electronic permittivity. The principal indices are listed lowest first, and the birefringence is their spread.", "Tensors have x along a and y in the plane of a and b, and a Born tensor is that of the atom at its site's listed position, with a row for each direction of the field.", "The structure's stability wasn't tested in HSE06.", "The values leave out spin–orbit coupling.", "The remaining notes are on the crystal's structure and ground state.", "The gap in r²SCAN is typically 20 to 30% too narrow, by our tests."], "caution": "Some of these results are doubtful; see the notes after them.", "structure": {"cell": {"a": 4.161, "c": 13.18}, "sites": [["Sr", "4e", 0, 0, 0.3534], ["Te", "2a", 0, 0, 0], ["F", "4d", 0, 0.5, 0.25]], "relaxed_in": "r²SCAN", "starting_structure": "a calculated one, made by putting other elements into a structure from the Materials Project or the Crystallography Open Database and relaxing it with the learned potential PET-OMat"}, "values": {"electronic_permittivity": 4.09, "refractive_index": 2.02, "principal_refractive_indices": [1.846, 2.106, 2.106], "birefringence": 0.26, "reflectance_below_the_gap": 0.115, "electronic_polarisability_Å3_per_formula_unit": 13.8, "electronic_permittivity_tensor": [[4.44, 0, 0], [0, 4.44, 0], [0, 0, 3.41]], "born_charges_e": [{"site": "Sr", "mean": 2.59, "tensor": [[2.57, 0, 0], [0, 2.57, 0], [0, 0, 2.62]]}, {"site": "Te", "mean": -2.14, "tensor": [[-2.46, 0, 0], [0, -2.46, 0], [0, 0, -1.49]]}, {"site": "F", "mean": -1.52, "tensor": [[-1.34, 0, 0], [0, -1.34, 0], [0, 0, -1.88]]}]}, "ground_state": {"method": "r²SCAN", "program": "dft", "energy_above_hull_meV_per_atom": 16, "magnetic_order": "none"}, "notes_on_the_results": {"notes": ["Those differ slightly, which adds to the error of any difference between the runs, and can by itself fail a check.", "The field's first k-mesh was too coarse, so HSE06's response is from a finer one."]}, "run_times": {"this_property": ["HSE06 single point (5 atoms, 32 k-points): 6 s on 16 vCPUs (Intel Xeon).", "HSE06 DFPT permittivity and Born charges with their ground state (5 atoms, 32 k-points): 2.3 min on 16 vCPUs (Intel Xeon).", "HSE06 DFPT permittivity and Born charges with their ground state (5 atoms, 147 k-points, further k-points of its own for the field's response): 64 s on 16 vCPUs (Intel Xeon).", "Together these used 55 vCPU-minutes."]}}